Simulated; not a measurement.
{"formula": "FeVAsO6", "space_group": "P4_2nm", "property": "magnetic ordering temperature, exchange couplings and magnons", "method": {"name": "r²SCAN+U (U = 2.5 eV on Fe and 1 eV on V) fit to collinear orders' energies, with a classical Monte Carlo", "program": "The DFT code and UppASD 6.0.2", "known_error": "On oxides and fluorides with a U it was mostly too low, and came within a quarter of the measured ordering temperature for 7 of 9 in our first test but only 1 of 11 in a second, where it gave 0.1 to 2 times the measured one, and it was far too high for a ferromagnetic iodide."}, "notes": ["The couplings are from the energies of collinear orders, with the relaxed crystal held. 25 runs were made, in cells of up to 36 atoms. The k-meshes have 24 to 75 points.", "The magnons are from linear spin-wave theory without anisotropy.", "The Curie–Weiss temperature is much rougher than an ordering temperature, and can have the wrong sign where couplings compete.", "A coupling's neighbours are the number of such pairs that an atom of its first site has, on average.", "With a U the couplings and magnons may still be too strong. Classical spins order too low, which can hide that in the temperature.", "The remaining notes are on the crystal's structure and ground state.", "In our tests on oxides, the gap in r²SCAN with a U missed measured ones by 0.5 eV on average, and was about as often too wide as too narrow.", "r²SCAN+U can choose the wrong magnetic order, or give one to a crystal that really has none."], "values": {"neel_temperature_K": 63, "mean_field_temperature_K": 188, "curie_weiss_temperature_K": -108, "model_keeps_the_order": true, "magnon_bandwidth_meV": 106, "fastest_magnon_speed_km_per_s": 5.1, "slowest_magnon_speed_km_per_s": 1.5, "mean_spins_with_what_they_induce_μB": {"Fe": 5.0, "V": 1.0}, "chief_couplings": [{"pair": "Fe–V", "distance_Å": 2.9, "neighbours": 1, "spins": "opposed", "J_meV": -33.5}, {"pair": "Fe–V", "distance_Å": 3.5, "neighbours": 2, "spins": "opposed", "J_meV": -6.3}, {"pair": "Fe–V", "distance_Å": 3.5, "neighbours": 2, "spins": "parallel", "J_meV": 2.4}, {"pair": "Fe–V", "distance_Å": 5.33, "neighbours": 4, "spins": "parallel", "J_meV": 0.39}, {"pair": "Fe–V", "distance_Å": 5.89, "neighbours": 1, "spins": "parallel", "J_meV": -0.29}, {"pair": "Fe–Fe", "distance_Å": 4.47, "neighbours": 4, "spins": "opposed", "J_meV": -0.27}, {"pair": "Fe–Fe", "distance_Å": 5.41, "neighbours": 4, "spins": "parallel", "J_meV": -0.9}, {"pair": "Fe–Fe", "distance_Å": 5.41, "neighbours": 4, "spins": "opposed", "J_meV": 0.14}, {"pair": "Fe–Fe", "distance_Å": 6.32, "neighbours": 2, "spins": "parallel", "J_meV": -4.3}, {"pair": "V–V", "distance_Å": 4.47, "neighbours": 4, "spins": "opposed", "J_meV": 0.09}, {"pair": "V–V", "distance_Å": 5.41, "neighbours": 4, "spins": "opposed", "J_meV": -1.1}, {"pair": "V–V", "distance_Å": 5.41, "neighbours": 4, "spins": "parallel", "J_meV": -0.2}]}, "structure": {"cell": {"a": 4.467, "c": 8.793}, "sites": [["Fe", "2a", 0, 0, 0], ["V", "2a", 0, 0, 0.3298], ["As", "2a", 0, 0, 0.6626], ["O", "4c", 0.1858, 0.1858, 0.5016], ["O", "4c", 0.1973, 0.1973, 0.817], ["O", "4c", 0.2103, 0.2103, 0.1657]], "relaxed_in": "r²SCAN+U (U = 2.5 eV on Fe and 1 eV on V)", "starting_structure": "a guess, made by putting other elements into another crystal's structure, and relaxing or resizing it with learned potentials"}, "ground_state": {"method": "r²SCAN+U", "program": "dft", "energy_above_hull_meV_per_atom": 4, "magnetic_order": "antiferromagnetic"}, "notes_on_the_results": {"notes": ["They are fitted to E = −Σ J e·e over pairs of unit vectors, so a positive J favours parallel spins. There are 15 couplings, out to 7.4 Å, which take in those of longer bonds. Of the couplings, 3 are too small to tell from none, and taken as none. The fit has no separate term for 5 bonds within that reach, the shortest at 6.32 Å, so their couplings are either missing or taken in by others. The fit misses the energies by 0.05 meV per spin, where those energies span 52 meV per spin.", "All of one atom's couplings add up to: Fe +40.5, V +55.4 meV. In such a sum each counts as positive where it favours this order. In the model, parallel spins lie 48 meV per spin above this order, with the structure held.", "In the model this order is stable against every small turn, so no spiral, canting or other order lies lower.", "With the same couplings, quantum spins that all had one S would have mean-field and Curie–Weiss temperatures (S + 1)/S times as large as these classical ones. But the model's moments differ in size, and if the real spins do too, no such factor holds."]}, "run_times": {"this_property": ["r²SCAN+U single point, 16 runs (spin-polarised): from 22 s (18 atoms, 75 k-points) to 53 s (36 atoms, 32 k-points) on 4 vCPUs (AMD EPYC), summing to 10 min.", "r²SCAN+U single point, 9 runs (36 atoms, spin-polarised): from 14 s to 29 s (both of those: 24 k-points) on 16 vCPUs (AMD EPYC), summing to 2.8 min.", "UppASD, classical Heisenberg Monte Carlo temperature scan with the model's ground state and spin waves (8 spins and 92 couplings per cell, supercells of some thousands of spins): 55 s on 16 vCPUs (AMD EPYC).", "Together these used 1.7 vCPU-hours."]}}